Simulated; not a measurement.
{"film": "amorphous In–Ga oxide (In:Ga = 2:1)", "defect": "one added H", "series": "Added H atoms in amorphous In–Ga oxide (In:Ga = 2:1), from site to site", "method": "Plane-wave PAW DFT in our DFT code, at the one k-point (¼, ¼, ¼) and at the film's own fixed lattice. r²SCAN found the structures, with the middle of a smooth cutoff at 330 eV in the searches and then at 540 eV. HSE06, DD-PBE0 and HISS are single points at those structures, at 510 eV. DD-PBE0 has 1/ε∞ = 0.259 of exact exchange, by the film's calculated ε∞, and HISS is a double range-separated hybrid. An even number of electrons was relaxed without spin, and then tested for a lower magnetic state in r²SCAN, but in the hybrids only at saddles with a narrow gap. \"HSE06, relaxed\" is no single point, but has each structure converged again in HSE06. At each charge DFT relaxed starting structures about the site, and for a full shell that stayed there a learned potential proposed more. The lowest form at the site was taken, which needn't be the lowest in the cell. Where hops were searched, it then settled, step by step, into any lower minimum that it reaches with its electrons kept, either over less than 0.2 eV or, if that minimum is no hop away, by a way no higher than its lowest hop. Values are for the settled form unless they say otherwise. H was searched throughout one sphere, of radius 3.5 Å about an O, so its forms lie at different places. At +1 it's a hydroxyl. At −1 it was searched as H⁻ on metal, and separately as a hydroxyl beside two electrons that metals trap within 4.2 Å of the H, and a level takes the lower of those in each method unless it says otherwise. That second search mostly began by drawing two metals together as the O between them made way. It had no learned potential, hops or settling, so how fast its form arises is unknown, and charge 0 wasn't started from it. A formation energy has the Fermi level at the conduction edge, counts O from ½O₂ and H from ½H₂ at rest, and has Kumagai and Oba's correction for a charge's images. A level (q/q′) is the Fermi level at which those charges tie. Levels are counted from the same method's conduction edge in the perfect cell, with its atoms at rest, so a negative one is in the gap and a positive one in the band. That edge is at Γ, from a 2×2×2 mesh. Electrons that spread over more than a quarter of the atoms are the band's, and give no value. Atoms' shares and charges, lengths and harmonic wavenumbers are r²SCAN's. A free energy adds the ideal gas and three modes for each atom that comes or goes, and no other change in the film's vibrations or edges. To see whether the glass itself had relaxed, each full shell's form was undone, with any missing O put back in the best of up to 25 holes. A form one hop away wasn't, and may include such a gain. It's the end of one of the lowest few hops, and others may end lower. In, Ga and Zn count as bonded to O within 2.65, 2.35 and 2.5 Å, and to H within 2.45, 2.2 and 2.25. A bond to O is broken or made if it passes that by 0.15 Å on both sides. Coordinates are in Å from the O, the vacant site, the H or the middle of two H.", "film's_making": "The film is modelled by 8 cubic, periodic and stoichiometric cells of 180 atoms, with no surface and no hydrogen of their own. A learned potential cooled each from a melt, at 10 K/ps from 1,900 to 700 K, at no pressure. r²SCAN relaxed the cells to zero pressure, though a cube keeps a shear stress of about 1 GPa, and aged them: it put a vacancy (neutral, and +2) or a proton at each O, or a hydride beside each metal atom, relaxed, undid that and relaxed again, and kept any form that was over 0.04 eV lower with no O–O or metal–metal bond. A wider search can still find lower ones. A sputtered or ALD film isn't made so, and its structure may differ.", "known_errors": "At 34 sites r²SCAN's search was repeated with twice the effort and another seed. Of their 60 forms, 49 kept their energy within 0.05 eV. Seven came out lower, by up to 0.4 eV (about 30% of r²SCAN's gap), and four higher, by up to 0.75. Forms in five compositions were relaxed again in cells eight times as large, in r²SCAN at the lower cutoff and with no new search. Some bare vacancies then gave their electrons to the band, and fell by 0.4 to 1.5 eV (30% of r²SCAN's gap or more), so the small cell can hold forms that a film wouldn't. They were all three neutral ones whose filled level lay within 0.3 eV of the conduction edge, three of 13 from there to 0.7, and seven of nine at +1 within 0.6, but none of 13 deeper forms. With electrons kept at the defect, 39 levels moved by 0.05 eV (root mean square; 4% of that gap), and 81 formation energies by 0.06, but 20 others, in which more than five atoms move over 0.5 Å, by 0.18 (15%). At the same structures, 16 r²SCAN levels differed in VASP by 0.04 eV, and 40 formation energies by 0.07 (root mean squares; 3 and 5% of the gap). From each method's conduction edge, 29 levels lay on average 0.57 eV higher in r²SCAN than in the RPA with G₀W₀'s edge, and 0.40 higher in HSE06 (19 and 14% of G₀W₀'s gap). DD-PBE0's and HISS's differed from the RPA's by 2 and 5% of it (root mean squares), though their gaps are 17% wider. Those tests were made before the hydroxyl was searched at −1. With about twice the starts its energy stayed within 0.05 eV at 17 of 24 sites, fell at six, by up to 0.3 eV (about 25% of r²SCAN's gap), and rose at one, by 0.4. A site then also starts from the whole cell's other minima, which lowered about one in eight, by a median of 0.3 eV and up to 1.2. Others may be missed by as much. In cells eight times as large, 20 forms with two electrons trapped beside one H were relaxed again too. Five of the nine whose filled level lay over r²SCAN's conduction edge or within 0.3 eV of it gave them to the band, but none of 11 deeper ones. With their electrons kept, their levels moved by 0.05 eV (root mean square; 3% of r²SCAN's gap). With the hydroxyl, 13 r²SCAN levels differed in VASP by 0.02 eV (2% of the gap), and 11 lay on average 0.57 eV over the RPA's, HSE06's 0.36 over, DD-PBE0's 0.04 under and HISS's 0.06 over (19, 12, 1 and 2% of G₀W₀'s gap). The correction for images puts its whole charge at the H, which by a model of two point charges lowers its level by about 0.02 eV.", "lab_check": "We found no measured thermodynamic level or formation energy of this defect in an amorphous film, so those and their trends with composition are unchecked. r²SCAN and HSE06 make H a shallow donor in crystalline ZnO, In₂O₃ and β-Ga₂O₃, as H or muonium is observed to be, while DD-PBE0 and HISS put its (+1/−1) level 0.3 eV under β-Ga₂O₃'s conduction edge. In dense amorphous InGaZnO₄ each method makes the lowest H⁺ stabler than the lowest H⁻ up to the conduction edge, in all eight cells, and in HSE06 no neutral atom was stable at any of 58 sites, as measured carriers and muons imply. A hydroxyl beside two trapped electrons, which was searched after that check, is stabler than the cell's lowest H⁺ at the edge in one of them in DD-PBE0 and HISS, and in none in r²SCAN or HSE06. With no bar set, H⁻'s filled level there (at the 50 or so sites where it stood out from the valence band) was on average 27% shallower in HSE06 than a measured state that grows with H but may be OH's, and 3 to 6% deeper in HISS and DD-PBE0. Five of hydrogen's harmonic wavenumbers in crystalline ZnO and In₂O₃ were 5.3% from measured ones in r²SCAN (root mean square, with the stretches' anharmonicity taken out), which just misses our bar of 5%. HSE06's gap of amorphous InGaZnO₄ is 21% under measured ones, and DD-PBE0's and HISS's are 8 to 9% over.", "cell": {"atoms": "In48 Ga24 O108", "side_Å": 13.21, "film's_density_g/cm³": 6.44}, "site": "cell 7, site 164, an O that was chosen at random, apart from its cell's others", "cell's_gap_eV": {"r²SCAN": 1.38, "HSE06": 2.38, "DD-PBE0": 3.15, "HISS": 3.3, "HSE06, relaxed": 2.45}, "calculated_static_permittivity_in_the_correction": 14.8, "charges": [{"charge": "+1", "starting_structures": "57, of which 14 went to another place or bonding", "hydrogen_is": "a hydroxyl", "hydrogen": [{"nearest_O_Å": 0.989, "next_O_Å": 1.67, "between_those_O_Å": 2.47, "nearest_O's_metals": "In at 2.13 Å (6 O), In at 2.29 Å (6 O), In at 2.31 Å (5 O)", "Bader_charge_e": 0.6}], "from_the_chosen_site_Å": 3.23, "film's_change": {"furthest_move": "O by 0.70 Å", "move_over_0.5_Å": "2 O", "bonds_broken": "1 Ga–O", "bonds_made": "2 Ga–O"}, "atoms_within_3.5_Å_xyz": "H 0.00 0.00 0.00; O 0.96 0.03 0.22; O -1.40 0.53 0.75; In 0.05 0.56 2.25; O -0.42 1.50 -1.99; In 1.77 1.56 -1.02; In 1.33 -2.21 0.66; O 0.30 -2.42 -1.10; In -1.29 2.42 -0.17; O 0.28 -1.72 2.37; Ga -1.63 0.13 -2.57; O -2.37 -1.29 -1.64; In -3.15 -0.47 0.29; Ga 1.11 -1.66 -2.55; O 2.55 -0.79 -1.88; O 0.75 3.29 -0.29", "H's_wavenumbers_cm⁻¹": [3234, 1145, 909], "formation_energy_eV": {"r²SCAN": -0.85, "HSE06": -0.78, "DD-PBE0": -0.45, "HISS": -0.48, "HSE06, relaxed": -0.73}, "of_which_the_images'_correction_in_r²SCAN_eV": 0.08}, {"charge": "0", "searched_without": "any start from the hydroxyl beside trapped electrons, which with one electron may be a form too, and the lowest", "starting_structures": "2, of which 1 trapped their charge elsewhere in the film and 1 gave electrons to the conduction band", "no_form": "r²SCAN found none here, and the hybrids weren't tried."}, {"charge": "−1", "searched_as": "H⁻ on metal", "starting_structures": "45, of which 8 went to another place or bonding and 17 gave electrons to the conduction band", "hydrogen_is": "H on metal", "hydrogen": [{"nearest_O_Å": 2.519, "its_metals": "Ga at 1.57 Å (3 O), In at 2.07 Å (5 O)", "Bader_charge_e": -0.48}], "from_the_chosen_site_Å": 4.07, "film's_change": {"furthest_move": "O by 1.59 Å", "move_over_0.5_Å": "3 O and 2 Ga", "bonds_broken": "1 In–O and 1 Ga–O", "bonds_made": "2 In–O and 2 Ga–O"}, "atoms_within_3.5_Å_xyz": "H 0.00 0.00 0.00; Ga -0.97 0.37 -1.19; In -0.34 -0.62 1.95; O 1.46 0.54 1.98; O 1.05 -2.01 1.10; In 1.48 2.05 0.60; O 0.08 0.44 -2.68; O -1.88 1.87 -0.66; O -2.21 -0.92 -1.58; O -1.40 1.13 2.24; O 2.78 0.74 -0.60; O -1.56 -2.33 1.05; In 2.83 -1.02 1.01; O 0.82 2.96 -1.10; In 1.80 1.64 -2.45; Ga -2.54 2.06 1.12", "H's_wavenumbers_cm⁻¹": [1956, 792, 623], "formation_energy_eV": {"r²SCAN": 1.57, "HSE06": 1.47, "DD-PBE0": 1.12, "HISS": 1.03, "HSE06, relaxed": 1.43}, "of_which_the_images'_correction_in_r²SCAN_eV": 0.11, "a_lower_form_one_hop_away": {"hop": "from H on metal to a hydroxyl", "barrier_in_r²SCAN_eV": 0.74, "formation_energy_eV": {"r²SCAN": 1.38, "HSE06": 1.33, "DD-PBE0": 1.02, "HISS": 1.19, "HSE06, relaxed": 1.26}}, "to_add_for_a_free_energy_eV": {"for its H, against 0.05 bar of H₂": {"100 °C": 0.32}}}, {"charge": "−1", "searched_as": "a hydroxyl beside two trapped electrons", "starting_structures": "95, of which 60 gave electrons to the conduction band, 3 trapped their charge elsewhere in the film and 3 went to another place or bonding", "hydrogen_is": "a hydroxyl", "hydrogen": [{"nearest_O_Å": 0.975, "next_O_Å": 1.81, "between_those_O_Å": 2.55, "nearest_O's_metals": "In at 2.11 Å (6 O), In at 2.14 Å (6 O), In at 2.35 Å (6 O)", "Bader_charge_e": 0.59}], "trapped_electrons": {"of_the_highest_filled_level": "In with 4 O has 21% (and gains 0.64 e), In with 4 O has 19% (and gains 0.53 e)", "closest_of_those_metals": "In–In at 2.77 Å, against 3.54 in the perfect film"}, "from_the_chosen_site_Å": 3.03, "film's_change": {"furthest_move": "O by 2.92 Å", "move_over_0.5_Å": "6 O, 1 Ga and 1 In", "bonds_broken": "8 In–O and 2 Ga–O", "bonds_made": "7 In–O and 2 Ga–O"}, "atoms_within_3.5_Å_xyz": "H 0.00 0.00 0.00; O 0.38 -0.46 0.77; O -0.57 1.71 -0.16; In 0.96 1.76 1.26; In -2.28 0.66 -0.80; O 2.25 1.06 -0.29; O -1.46 -1.98 -0.51; In 2.20 -1.28 -0.01; In -1.02 -1.84 1.55; O 1.25 -1.35 -1.94; O -1.37 -0.28 -2.57; Ga -0.48 -1.98 -2.14; O -2.90 -0.36 1.07", "H's_wavenumbers_cm⁻¹": [3518, 1039, 796], "trapped_electrons'_Kohn–Sham_level_eV": {"r²SCAN": -0.42, "HSE06": -0.98, "DD-PBE0": -1.71, "HISS": -1.54, "HSE06, relaxed": -1.11}, "formation_energy_eV": {"r²SCAN": 0.85, "HSE06": 0.63, "DD-PBE0": 0.29, "HISS": 0.29, "HSE06, relaxed": 0.55}, "of_which_the_images'_correction_in_r²SCAN_eV": 0.09, "relaxed_at_+1,_in_r²SCAN_at_the_lower_cutoff": {"over_the_form_given_at_+1_eV": 0.79, "film's_furthest_atom_from_its_first_place_Å": 2.88}}], "level_(+1/−1)_from_the_conduction_edge_eV": {"r²SCAN": 0.85, "HSE06": 0.7, "DD-PBE0": 0.37, "HISS": 0.39, "HSE06, relaxed": 0.64}, "that_level_with_each_form_at_−1_eV": {"searched as H⁻ on metal": {"r²SCAN": 1.21, "HSE06": 1.12, "DD-PBE0": 0.78, "HISS": 0.75, "HSE06, relaxed": 1.08}, "searched as a hydroxyl beside two trapped electrons": {"r²SCAN": 0.85, "HSE06": 0.7, "DD-PBE0": 0.37, "HISS": 0.39, "HSE06, relaxed": 0.64}}, "that_level_with_the_lower_forms_one_hop_away_eV": {"r²SCAN": 0.85, "HSE06": 0.7, "DD-PBE0": 0.37, "HISS": 0.39, "HSE06, relaxed": 0.64}, "stable_charge_at_the_conduction_edge,_before_any_hop": {"r²SCAN": "+1", "HSE06": "+1", "DD-PBE0": "+1", "HISS": "+1", "HSE06, relaxed": "+1"}, "those_methods_agree_on_it": true, "notes": ["In the first form at −1, it settled outside the places or the bonding that were searched, and the values are for where it went.", "In the second form at −1, the film doesn't go back once the defect is undone, but in r²SCAN stays 1.10 eV over where it began."], "note_on_the_runs": "A run of rough relaxations has up to four, with the time of all and the steps of the longest.", "run_times": ["rough r²SCAN relaxations of a search, in our DFT code, 31 runs (180 to 181 atoms): 73 to 807 s each on 8 vCPUs (AMD EPYC, Intel Xeon).", "relaxations with a learned potential, and not DFT, 2 runs (181 atoms): 4 s each on one shared H100.", "rough r²SCAN relaxations of a search, in our DFT code, 29 runs (180 to 181 atoms): 144 to 3,593 s each on 4 vCPUs (AMD EPYC, Intel Xeon).", "r²SCAN relaxation and single point, in our DFT code, 4 runs (180 to 181 atoms): 578 to 1,181 s each on 8 vCPUs (Intel Xeon).", "single points in HSE06, DD-PBE0, HISS, with the search for lower states, in our DFT code, 2 runs (181 atoms): 40 to 63 s each on one H100.", "HSE06 relaxation and single point, in our DFT code, 2 runs (181 atoms): 27 to 30 s each on one H100.", "r²SCAN force constants by finite differences, in our DFT code, 3 runs (181 atoms): 441 to 1,273 s each on 8 vCPUs (AMD EPYC, Intel Xeon).", "single points in HSE06, DD-PBE0, HISS, with the search for lower states, in our DFT code (181 atoms): 732 s on 16 vCPUs (AMD EPYC).", "HSE06 relaxation and single point, in our DFT code (181 atoms): 488 s on 16 vCPUs (AMD EPYC).", "the molecule H₂ in each method, in our DFT code (2 atoms): 61 s on one H200.", "rough r²SCAN relaxations of a search, in our DFT code (180 atoms): 7 s on one H200.", "r²SCAN relaxation and single point, in our DFT code (180 atoms): 15 s on one H200.", "single points in HSE06, DD-PBE0, HISS, with the search for lower states, in our DFT code (180 atoms): 40 s on one H200.", "HSE06 relaxation and single point, in our DFT code (180 atoms): 25 s on one H200.", "single points in r²SCAN, HSE06, DD-PBE0, HISS, with the search for lower states, in our DFT code (180 atoms): 129 s on one H200.", "single points in HSE06, with the search for lower states, in our DFT code (180 atoms): 40 s on one H200."]}